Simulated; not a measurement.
{"step": "SiH2Cl* → SiH2* + Cl*", "face": "C54-TiSi₂(131)", "about": "Part of a network of reactions for the thermal atomic layer deposition of TiSi2 on itself. The slab was cut from the crystal at rev-vdW-DF2's lattice (a = 4.805, b = 8.267, c = 8.541 Å), and is 7.5 Å thick, with its lowest 50% of atoms held and Si and Ti outermost. In rev-vdW-DF2 its surface energy is 10% above that of the lowest face that was tried, (111), at chemical potentials midway between those of the film's equilibria with its two neighbouring solids. In rev-vdW-DF2's tests of this slab with Cl, CO and an adatom, a finer k-mesh than the energies' moved an energy of adsorption by up to 0.01 eV (0.8%), a wider cell (where the site was the same) by 0.008 eV (0.5%), and more held layers by 0.01 eV (0.7%), where the percentages are of those energies' mean size. By rev-vdW-DF2's static energies this ending would take up more Si even at the film's Si-poor limit, so a lone fragment here binds to a face that would probably be partly covered. The film is taken to be this form of the crystal, though it may grow in another, or be amorphous.", "method": "Plane-wave PAW DFT in our DFT code. rev-vdW-DF2 made the structures and vibrations, from starts that learned potentials proposed, and r²SCAN+rVV10, optB88-vdW and RPBE are single points on those structures. optB88-vdW is close kin to rev-vdW-DF2, so their agreement shows little, and RPBE has no dispersion, so it binds large fragments too weakly. A star marks what is adsorbed. Each fragment is alone in its cell on a clean face, where a film that grows is crowded and rough. Energies are electronic, with no zero-point energy unless they say so. The slab is Ti24Si48, with its lowest 36 atoms held, in a cell of 1.11 nm² by 25 Å, with a dipole correction. Its k-mesh is 2×2 shifted for structures and 3×3 shifted for energies, which are extrapolated from a Gaussian smearing of 0.2 eV. Each energy had a search for lower electronic states. rev-vdW-DF2's also tested for a magnet, and the other methods have spin only where it found one. Wavenumbers are with the slab held still, so by the reduced mass the stretch of a bond to one of its atoms is too low, by up to about half where that atom is much the lighter. Reactants and products are each at their lowest found, and apart, from runs that aren't among those timed here. Atoms count as bonded within 1.22 times the sum of their covalent radii plus 0.1 Å, and hollows of different stacking aren't told apart.", "search": "The learned potential PET-MAD began 18 scans and 40 guesses with the bonds half made, and refined the lowest, which it also tried at 24 other places. Another learned potential climbed from 32 copies of the lowest tops. DFT tried 2 of the lowest paths, and a lower one may exist. Moves between sites and conformers are taken to be faster than the step. One calculator jumped between all these structures, which is the likely cause of any warning on its trajectory's energy.", "known_errors": ["Against 15 barriers of small molecules on Ru, Rh, Ir and NiAl, derived from measurements (three are those of functionals that match molecular beams, one of them RPBE), the mean absolute error was 0.41 eV (46% of the mean size) in rev-vdW-DF2, 0.50 (55%) in r²SCAN+rVV10, 0.35 (39%) in optB88-vdW and 0.16 (18%) in RPBE. On average rev-vdW-DF2 put the 7 from the gas 0.56 eV (77%) too low, the 5 splittings on the surface 0.29 eV (31%) too low and the 3 recombinations 0.28 eV (22%) too high. In rev-vdW-DF2, 29 differences between them of over 0.2 eV (0.87 on average) were 58% off, and 86% had the right sign. So rev-vdW-DF2 missed our pass mark (0.2 eV and 25%, with differences under 50% off and 85% right in sign). RPBE met it. Trends between faces are barely tested. No measured case had a halogen, a precursor or a large ligand, or was on Mo or a silicide.", "A random 162 steps were searched again on PET-MAD alone, about three times as hard and from another seed. In rev-vdW-DF2 its top was over 0.1 eV lower (about 14% of a typical barrier) in 24, and that much higher in 11. Only 10 of the lower ones were converged saddles that lead to the products, and those were at most 0.5 eV lower.", "As a test of the program alone, VASP made r²SCAN+rVV10 single points on the same structures for 1099 steps of smaller fragments without spin. Its barriers differed from our DFT code's by a mean 0.004 eV (0.6% of their mean size), and by at most 0.03."], "outcome": "The top is a saddle that was converged on DFT's forces, with a negative curvature along its mode. DFT relaxations from its two sides gave the structures before and after it. Those could stop at 0.05 eV/Å, so either may be a shelf and no true minimum.", "top_above_the_reactants_eV": {"rev-vdW-DF2": 0.06, "r²SCAN+rVV10": 0.26, "optB88-vdW": 0.0, "RPBE": 0.25, "range": "0.26 eV, 182% of their mean size (0.26 eV without RPBE)"}, "reaction_energy_eV": {"rev-vdW-DF2": -0.92, "r²SCAN+rVV10": -0.95, "optB88-vdW": -0.97, "RPBE": -0.85, "range": "0.12 eV, 13% of their mean size (0.05 eV without RPBE)", "signs": "agree"}, "rates": {"about": "By transition-state theory, at kT/h over the highest in free energy of the top and the two sides, with no tunnelling, diffusion or count of equivalent paths. Where two fragments meet, a constant is per site, and is to be multiplied by both coverages. The adsorbate's atoms vibrate harmonically on a rigid slab, with imaginary modes and those under 50 cm⁻¹ raised to that, which understates the entropy of what is loosely bound.", "°C": [200, 300, 400], "forward": {"rev-vdW-DF2_zero_point_change_to_the_top_eV": -0.01, "rev-vdW-DF2_prefactor_over_the_top_at_300_°C_per_s": "6.1e+12", "log10_rate_constant_per_s": {"rev-vdW-DF2": [12.2, 12.3, 12.4], "r²SCAN+rVV10": [10.0, 10.6, 10.9], "optB88-vdW": [12.8, 12.8, 12.9], "RPBE": [10.2, 10.7, 11.0], "range": [2.8, 2.2, 2.0], "range_without_RPBE": [2.8, 2.2, 2.0]}}, "backward": {"rev-vdW-DF2_zero_point_change_to_the_top_eV": 0.0, "rev-vdW-DF2_prefactor_over_the_top_at_300_°C_per_s": "2.8e+12", "log10_rate_constant_per_s": {"rev-vdW-DF2": [2.0, 3.8, 5.1], "r²SCAN+rVV10": [-0.5, 1.8, 3.4], "optB88-vdW": [2.0, 3.8, 5.1], "RPBE": [0.7, 2.8, 4.2], "range": [2.5, 2.0, 1.7], "range_without_RPBE": [2.5, 2.0, 1.7]}}}, "in_rev-vdW-DF2": {"apart": {"SiH2Cl*": "Si to 3 Si and 2 Ti; H to 1 Ti (×2)", "Cl*": "Cl to 1 Ti", "SiH2*": "Si to 3 Si and 2 Ti; H to 1 Ti"}, "along_the_path": {"before": {"eV_against_the_top_on_the_structures_mesh": -0.04, "parting_Si1–Cl4_Å": 2.34, "bonded": "Si to 1 Si and 2 Ti; H to 1 Ti; Cl to 1 Ti"}, "top": {"eV_against_the_top_on_the_structures_mesh": 0.0, "parting_Si1–Cl4_Å": 2.74, "bonded": "Si to 1 Si and 2 Ti; H to 1 Ti; Cl to 1 Ti"}, "after": {"eV_against_the_top_on_the_structures_mesh": -0.5, "parting_Si1–Cl4_Å": 4.84, "bonded": "Si to 1 Si and 2 Ti; H to 1 Ti; Cl to 1 Ti"}}, "at_the_top": {"bonds_to_the_slab_Å": {"Si1–Ti(s)": [2.5, 2.71], "Si1–Si(s)": [2.92], "H3–Ti(s)": [1.95], "Cl4–Ti(s)": [2.4]}, "own_bonds_Å": {"Si1–H2": 1.5, "Si1–H3": 1.6}, "bader_charge_e": -0.81, "bader_charges_e": {"Si1": 1.1, "H2": -0.61, "H3": -0.67, "Cl4": -0.63}, "work_function_eV": {"clean": 4.38, "with_it": 4.75}, "d_band_centre_of_the_bonded_atoms_when_clean_eV": 1.04, "largest_move_of_a_slab_atom_Å": 0.18, "wavenumbers_cm-1": "109i 91 102 194 218 274 449 540 612 1232 1599 2096", "structure_Å": "Si1 0.00 0.00 1.62; H2 0.31 -0.23 3.07; H3 -0.35 1.55 1.80; Cl4 -2.63 -0.49 2.19; Si(s) -1.65 0.20 -0.78; Ti(s) 0.81 -0.82 -0.60; Ti(s) -0.12 2.14 -0.04; Ti(s) -3.67 -1.06 0.10"}}, "run_times": ["a search for a fragment's poses with the learned potential PET-MAD (76 atoms): 226 s on 16 vCPUs (AMD EPYC).", "a search for a step's saddles with the learned potential PET-MAD (76 atoms): 781 s on 16 vCPUs (Intel Xeon).", "rev-vdW-DF2 search for a saddle and its ends in our DFT code, with the learned potential PET-MAD choosing the steps (76 atoms): 462 s on 16 vCPUs (AMD EPYC).", "rev-vdW-DF2 relaxation of a slab in our DFT code (72 atoms): 31 s on 16 vCPUs (AMD EPYC).", "rev-vdW-DF2 single point on a slab in our DFT code, with a search for lower electronic states, 3 runs (72 to 76 atoms): 14 to 652 s each on 16 vCPUs (AMD EPYC, Intel Xeon).", "r²SCAN+rVV10 single point on a slab in our DFT code, with a search for lower electronic states, 2 runs (72 to 76 atoms): 104 to 221 s each on 16 vCPUs (AMD EPYC, Intel Xeon).", "optB88-vdW single point on a slab in our DFT code, with a search for lower electronic states, 2 runs (72 to 76 atoms): 31 to 67 s each on 16 vCPUs (AMD EPYC, Intel Xeon).", "RPBE single point on a slab in our DFT code, with a search for lower electronic states, 2 runs (72 to 76 atoms): 40 to 59 s each on 16 vCPUs (Intel Xeon).", "searches for saddles and their ends with a learned potential, and not DFT (76 atoms): 19 s on one shared H100.", "rev-vdW-DF2 force constants of an adsorbate by finite differences in our DFT code (76 atoms): 452 s on 16 vCPUs (AMD EPYC)."]}